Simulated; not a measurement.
{"formula": "Ac2CuRuO6", "space_group": "I4/m", "property": "Bader charges", "method": {"name": "r²SCAN+U (U = 3 eV on Cu), with Bader's analysis of the density", "program": "our DFT code", "known_error": "In our tests on over 100 crystals, our DFT code's and VASP's mean charges of an element differed by 0.01 e in the median, and by about 0.3 e at most, in perchlorates, where our DFT code's match a calculation with all the electrons."}, "notes": ["A Bader charge is not an oxidation state: in a salt it's usually smaller, and in an alloy it also counts how the atoms share the space.", "Our own script averages the atoms' charges, and gives any maximum of the density on a bond between two like atoms of a non-metal or metalloid to those atoms.", "Electrons between the atoms, as in an electride, count as an atom's unless the density has a maximum there.", "The values leave out spin–orbit coupling.", "The remaining notes are on the crystal's structure and ground state.", "The ground state's two gaps alone don't show whether spin–orbit coupling has inverted the bands.", "The magnetic orders were compared without spin–orbit coupling, which is strong on Ru, and can change which is lowest.", "r²SCAN+U can choose the wrong magnetic order, or give one to a crystal that really has none."], "caution": "The crystal's structure or ground state is in some doubt; see the notes after the results.", "structure": {"cell": {"a": 5.584, "c": 8.299}, "sites": [["Cu", "2a", 0, 0, 0], ["Ac", "4d", 0, 0.5, 0.25], ["Ru", "2b", 0, 0, 0.5], ["O", "4e", 0, 0, 0.2664], ["O", "8h", 0.1964, 0.3033, 0]], "relaxed_in": "r²SCAN+U (U = 3 eV on Cu)", "starting_structure": "a calculated one from the Open Quantum Materials Database"}, "values": {"mean_charges_e": {"Cu": 1.16, "Ac": 2.29, "Ru": 1.82, "O": -1.26}, "mean_basin_volumes_Å3": {"Cu": 8.6, "Ac": 20.2, "Ru": 10.2, "O": 11.7}}, "ground_state": {"method": "r²SCAN+U", "program": "our DFT code", "energy_above_hull_meV_per_atom": 0, "magnetic_order": "antiferromagnetic", "kind_of_order_is_decided_in_this_method": false}, "notes_on_the_results": {"notes": ["The remaining notes are on the crystal's structure and ground state.", "The magnetic order is undecided, since the lowest states are too close to rank with confidence.", "The Cu and Ru ions lie on a symmetry axis and, by a rough count from the net moment, may have their d level partly filled, and no run started from a Jahn–Teller distortion that alternates from ion to ion. So r²SCAN+U could have missed a gap that needs such a distortion, or an order of the orbitals or charges.", "The crystal comes out as a metal with its U, which suits insulators: a U favours moments, and an order of charges or orbitals that would open a gap can be missed."]}, "run_times": {"this_property": ["Our DFT code, r²SCAN+U single point with Bader charges (20 atoms, 392 k-points, spin-polarised): 63 s on 16 vCPUs (Intel Xeon)."]}}